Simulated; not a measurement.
{"formula": "NaBiS2", "space_group": "R-3m", "property": "Bader charges", "method": {"name": "r²SCAN, with Bader's analysis of the density", "program": "our DFT code", "known_error": "In our tests on over 100 crystals, our DFT code's and VASP's mean charges of an element differed by 0.01 e in the median, and by about 0.3 e at most, in perchlorates, where our DFT code's match a calculation with all the electrons."}, "notes": ["A Bader charge is not an oxidation state: in a salt it's usually smaller, and in an alloy it also counts how the atoms share the space.", "Our own script averages the atoms' charges, and gives any maximum of the density on a bond between two like atoms of a non-metal or metalloid to those atoms.", "The values leave out spin–orbit coupling.", "The remaining notes are on the crystal's structure and ground state.", "Without spin–orbit coupling, the gap in r²SCAN of a compound of Pb, Bi or Po can be far wider than the real one, as it is in PbTe and Bi₂Te₃.", "With spin–orbit coupling a gap in r²SCAN is usually too narrow, so it needn't be nearer the real one than the gap without."], "caution": "The crystal's structure or ground state is in some doubt; see the notes after the results.", "structure": {"cell": {"a": 4.044, "c": 20.246}, "sites": [["Na", "3a", 0, 0, 0], ["Bi", "3b", 0, 0, 0.5], ["S", "6c", 0, 0, 0.2464]], "relaxed_in": "r²SCAN", "starting_structure": "a calculated one from the Materials Project"}, "values": {"mean_charges_e": {"Na": 0.86, "Bi": 1.38, "S": -1.12}, "mean_basin_volumes_Å3": {"Na": 9.5, "Bi": 21.7, "S": 32.2}}, "ground_state": {"method": "r²SCAN", "program": "our DFT code", "energy_above_hull_meV_per_atom": 0, "magnetic_order": "none"}, "notes_on_the_results": {"notes": ["The remaining notes are on the crystal's structure and ground state.", "Learned potentials relaxed some other structures of this formula and put them higher, and DFT didn't calculate them, so one may still be lower."]}, "run_times": {"this_property": ["Our DFT code, r²SCAN single point with Bader charges (4 atoms, 500 k-points): 5 s on 4 vCPUs (AMD EPYC)."]}}